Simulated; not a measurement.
{"formula": "BaCa2MgRh", "space_group": "P4/mmm", "property": "electric field gradients and quadrupole couplings", "method": {"name": "r²SCAN", "program": "dft", "known_error": "In our tests on 74 crystals, none a known magnet or with a U, 83 quadrupole couplings lay typically 10% from the measured ones, but small ones can be far off, and in four salts with nearly degenerate d orbitals Fe's Mössbauer splittings were mostly 1.6 to 3 times too large."}, "notes": ["The gradients are for atoms at rest. Vzz is the tensor's principal value of largest size. A coupling is the size of eQVzz/h, for the isotope's tabulated quadrupole moment Q (Stone, IAEA, INDC(NDS)-0833, 2021).", "The gradients are those of the magnetic state, whose order, uneven filling of the orbitals or slight distortion can give a site a gradient or an asymmetry that the structure's symmetry forbids. Where it makes a site's atoms differ, the largest is given. An NQR line leaves out the hyperfine field of that order, which would split it.", "The remaining notes are on the crystal's structure and ground state.", "r²SCAN can give a metal moments that are too large, or that the real one lacks, and can choose the wrong order."], "caution": "Some of these results are doubtful; see the notes after them.", "values": {"sites": {"Ba": {"Vzz_1e21_V_per_m2": 1.35, "asymmetry": 0.0, "isotope": "137Ba", "quadrupole_coupling_size_MHz": 7.72, "highest_NQR_line_MHz": 3.86}, "Ca": {"Vzz_1e21_V_per_m2": -4.67, "asymmetry": 0.09, "isotope": "43Ca", "quadrupole_coupling_size_MHz": 4.6, "highest_NQR_line_MHz": 0.986}, "Mg": {"Vzz_1e21_V_per_m2": -2.67, "asymmetry": 0.0, "Vzz_axis": "along c (towards a neighbouring Rh)", "isotope": "25Mg", "quadrupole_coupling_size_MHz": 12.9, "highest_NQR_line_MHz": 3.86}, "Rh": {"Vzz_1e21_V_per_m2": -7.23, "asymmetry": 0.0}}}, "structure": {"cell": {"a": 5.54, "c": 5.364}, "sites": [["Ba", "1a", 0, 0, 0], ["Ca", "2e", 0, 0.5, 0.5], ["Mg", "1c", 0.5, 0.5, 0], ["Rh", "1d", 0.5, 0.5, 0.5]], "relaxed_in": "r²SCAN", "starting_structure": "a calculated one from the Alexandria database"}, "ground_state": {"method": "r²SCAN", "program": "dft", "energy_above_hull_meV_per_atom": 59, "magnetic_order": "ferromagnetic", "kind_of_order_is_decided_in_this_method": false}, "notes_on_the_results": {"notes": ["At Ba, Ca and Rh, a coarser mesh of k-points may change the gradient by up to a quarter, or by 0.04 × 10²¹ V/m² where it is small.", "The remaining notes are on the crystal's structure and ground state.", "The magnetic order is undecided, since the lowest states are too close to rank with confidence."]}, "run_times": {"this_property": ["r²SCAN single point with electric field gradients (5 atoms, 2,420 k-points, spin-polarised): 69 s on 16 vCPUs (AMD EPYC).", "r²SCAN single point with electric field gradients (5 atoms, 1,134 k-points, spin-polarised): 99 s on 4 vCPUs (AMD EPYC).", "Together these used 25 vCPU-minutes."]}}